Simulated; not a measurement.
{"material": "amorphous SiO₂/largely crystalline HfO₂ with an oxide layer of 50% C and 50% Ca", "family": "dipole layers between amorphous silica and largely crystalline hafnia", "design": {"dopant": "C", "codopant": "Ca", "share": 50}, "added_cations_1e14_per_cm2": {"C": 3.63, "Ca": 3.63}, "method": "Learned potentials made this structure. NEP89 quenched the two films, and PET-MAD relaxed them, and then, with every mass set to 25 u, melted the middle of the stack at 5000 K, held it at 3200 K for 4.5 ps, cooled it to 1400 K in 9 ps and then to 100 K, and relaxed it. r²SCAN at 500 eV (PAW, Γ point, dipole correction) then relaxed it for up to 12 steps, towards 0.12 eV/Å. Atoms tagged 0 stayed where the potentials put them, and those tagged 2 moved as one body. The undoped stacks' and crystalline oxides' values were calculated beforehand in the DFT code, with the same PAW files. A threshold shift is the vacuum step of a blank, which is the same stack with a layer of HfO₂, less this stack's. In trials with C alone, no chain of bonds joined the silica to the hafnia in 12 of 16 cells. The shift of such a cell is that of two separate faces with the oxide between them, and not of a bonded gate stack. About half of the carbon was free CO₂.", "check_against_measurements": "This method missed its check: for six elements, differences between mean shifts were 0.32 V off, where 0.25 was allowed and predicting no change gives 0.44. That supports a large change's direction, and not its size. The other quantities are unchecked. No measured shift was compared for C. No measured shift was compared for Ca.", "limits": "There is no silicon channel, gate metal or fixed charge, and the layer was put at the interface by hand. The potentials have no explicit long-range electrostatics. PET-MAD's energies favour large dipoles more than r²SCAN's do, so it probably exaggerates differences between layers. The slab's free faces can set its gap. The melt's height is fixed by an assumed volume for each oxide, which the added thickness mostly repeats.", "note": "This is one small glass. Its step scatters from glass to glass by 0.6 to 1.2 V, depending on the layer, so only the mean of many is a prediction. A state's shares are as the DFT code divides it among the atoms, and another division would give other shares.", "zero_of_the_shifts": "The blank only adds HfO₂ to HfO₂, which should shift nothing, yet its vacuum step lies 0.26 ± 0.05 V from that of the stack with no layer, for an unknown cause. So the zero of these shifts is unsure by about that much, and those from the blank were mostly more negative than the measured ones.", "threshold_shift_of_all_cells_V": {"mean": -0.777, "standard_error": 0.092, "cells": 124, "mean_from_the_stack_with_no_layer": -0.517}, "r2SCAN": {"vacuum_step_hafnia_less_silica_eV": -0.223, "slab_gap_eV": 4.051, "highest_filled_state_shares": {"O": 0.95, "Si": 0.0, "Hf": 0.04, "Ca": 0.01, "C": 0.0}, "lowest_empty_state_shares": {"O": 0.42, "Si": 0.0, "Hf": 0.57, "Ca": 0.0, "C": 0.01}, "threshold_shift_V": -1.277, "largest_force_left_eV_per_angstrom": 0.218, "dopants": {"C": {"effective_coordination_number": 2.59, "oxygen_bond_angstrom": 1.243, "share_of_its_oxygens_on_Si": 0.09, "share_of_its_oxygens_on_Hf": 0.45}, "Ca": {"effective_coordination_number": 4.16, "oxygen_bond_angstrom": 2.295, "share_of_its_oxygens_on_Si": 0.24, "share_of_its_oxygens_on_Hf": 0.53}}, "Si_O_Si_bridges": 46, "oxygens_on_one_Si": 4, "O_O_bonds": 0}, "structure_from_the_learned_potentials": {"cell_angstrom": [10.5, 10.5, 29.0], "elements": "O Si O O O O Si O O O Si O O O Si O O Si O Si O Si O O O Si O Si Si O Si Si O O O O Si O O O O O Si O O O O O Si Si Si Si O O O O O O O O Si O O Si Si Si O O Si O Si O O Hf O Hf Hf Hf Hf O Hf O Hf Hf O O Hf O Hf O Hf O Hf O O Hf O O O Hf O Hf O O O O O O O O O O Hf O O O O O O O O O O O Hf Hf Hf O Hf O O Hf O O O O Hf O Hf O Hf O O O O O O O O Ca O O C C Ca O Ca O C O O C Ca O", "tags": "01010000100110100100010101110100001000111101111011010101101111101001001111221122122112121211222211111221222112212122211112221221111212111222212111111111111111111111", "positions_angstrom": [[2.121, 7.28, 5.007], [6.321, 8.6, 9.703], [10.264, 1.556, 7.742], [5.048, 4.584, 15.416], [2.691, 8.242, 7.496], [8.355, 8.876, 6.561], [4.831, 10.38, 5.89], [0.05, 10.174, 5.781], [6.7, 1.168, 13.249], [6.27, 8.581, 8.129], [0.687, 0.964, 6.518], [1.728, 8.84, 11.924], [1.43, 2.525, 9.701], [10.127, 7.461, 5.378], [1.196, 7.508, 11.181], [0.096, 8.623, 7.794], [5.405, 4.219, 6.157], [5.189, 5.914, 9.944], [1.073, 3.748, 7.347], [0.381, 2.865, 8.501], [3.674, 9.359, 5.312], [9.06, 3.544, 10.966], [3.021, 3.514, 5.484], [7.871, 8.303, 9.998], [0.8, 4.905, 5.023], [5.292, 4.768, 13.856], [6.621, 5.669, 13.543], [2.328, 10.206, 12.591], [0.868, 6.426, 5.59], [1.553, 1.04, 11.99], [1.425, 3.586, 5.771], [3.498, 0.993, 8.113], [4.831, 1.484, 5.416], [4.603, 10.494, 7.483], [5.246, 1.857, 11.051], [6.742, 6.724, 6.399], [9.913, 8.779, 6.331], [4.023, 2.496, 7.715], [3.438, 0.652, 9.674], [3.825, 5.26, 10.511], [9.108, 9.774, 11.825], [8.716, 4.925, 11.738], [6.857, 8.356, 6.643], [5.215, 7.511, 10.2], [1.805, 6.212, 11.955], [9.596, 3.546, 9.407], [6.434, 5.396, 10.858], [1.055, 6.288, 7.209], [2.992, 5.113, 11.888], [7.395, 5.848, 12.11], [1.317, 7.613, 8.099], [8.771, 8.325, 11.36], [0.813, 2.128, 5.368], [10.107, 7.422, 11.153], [2.126, 0.716, 7.261], [3.876, 10.301, 12.084], [2.17, 10.183, 14.17], [6.137, 9.443, 5.647], [7.79, 2.555, 11.384], [1.651, 7.378, 9.64], [4.599, 0.402, 10.781], [10.302, 2.828, 11.783], [3.933, 5.387, 13.177], [5.452, 5.758, 6.77], [6.331, 2.319, 12.13], [3.242, 7.932, 5.979], [4.287, 6.706, 6.163], [5.836, 9.999, 10.323], [4.372, 2.923, 6.172], [5.309, 5.519, 8.377], [1.359, 2.495, 11.328], [7.84, 7.37, 12.304], [9.468, 0.32, 15.087], [9.196, 1.316, 17.034], [2.621, 3.224, 21.972], [4.371, 4.638, 22.458], [7.217, 3.046, 18.988], [10.08, 1.452, 20.101], [4.37, 9.885, 22.471], [6.125, 5.75, 22.178], [6.069, 5.986, 19.754], [9.62, 3.22, 21.976], [0.87, 4.636, 22.458], [2.407, 6.177, 19.989], [0.843, 8.727, 16.888], [2.62, 0.498, 22.175], [9.706, 5.92, 19.67], [4.37, 8.512, 23.943], [4.201, 8.871, 18.116], [7.867, 3.263, 23.931], [0.867, 9.037, 18.75], [9.808, 4.394, 14.602], [9.622, 1.97, 23.56], [2.62, 8.472, 21.988], [4.367, 3.266, 23.929], [0.872, 9.884, 22.471], [2.262, 3.889, 16.223], [4.338, 10.2, 20.268], [7.918, 1.469, 20.146], [0.919, 3.703, 17.851], [5.826, 4.536, 18.375], [7.873, 4.636, 22.461], [0.87, 6.07, 23.989], [10.188, 5.302, 17.896], [4.371, 0.827, 23.988], [6.118, 3.226, 21.974], [6.118, 8.473, 21.988], [1.452, 2.307, 19.379], [7.851, 4.73, 20.157], [0.871, 0.826, 23.99], [0.874, 3.264, 23.929], [7.88, 7.176, 20.229], [2.621, 7.217, 23.567], [0.609, 7.301, 19.957], [7.876, 6.07, 23.992], [9.62, 0.493, 22.18], [6.123, 0.498, 22.178], [2.676, 4.959, 18.428], [9.964, 0.247, 18.507], [0.872, 10.352, 20.435], [7.443, 2.241, 17.226], [9.622, 5.748, 22.174], [9.619, 8.47, 21.987], [4.371, 6.071, 23.987], [6.229, 0.252, 19.781], [7.869, 9.884, 22.473], [6.121, 1.974, 23.559], [9.483, 2.854, 18.683], [3.252, 1.362, 19.347], [3.735, 2.264, 17.627], [9.148, 8.167, 18.795], [2.622, 1.974, 23.557], [4.307, 5.53, 20.471], [2.62, 5.75, 22.173], [5.869, 10.048, 18.012], [0.727, 6.215, 14.73], [4.017, 4.139, 17.099], [7.871, 0.825, 23.993], [9.622, 7.216, 23.567], [0.871, 8.511, 23.943], [6.123, 7.219, 23.569], [5.404, 2.024, 19.533], [7.866, 8.51, 23.945], [6.089, 10.086, 14.673], [5.666, 3.497, 12.94], [4.76, 1.386, 14.505], [2.342, 3.616, 11.937], [0.405, 2.205, 16.543], [4.134, 8.36, 16.274], [2.115, 8.18, 15.287], [8.738, 8.671, 14.823], [2.666, 10.401, 18.146], [0.019, 5.298, 14.675], [8.843, 9.703, 15.475], [2.494, 1.309, 15.851], [2.728, 7.872, 19.009], [9.166, 0.968, 12.946], [8.282, 9.872, 16.642], [8.307, 8.294, 19.723], [7.899, 9.421, 20.173], [5.614, 7.42, 18.549], [5.734, 0.682, 14.245], [6.486, 8.514, 16.116], [0.798, 4.823, 20.336]]}, "structure_after_r2SCAN": {"cell_angstrom": [10.5, 10.5, 29.0], "elements": "O Si O O O O Si O O O Si O O O Si O O Si O Si O Si O O O Si O Si Si O Si Si O O O O Si O O O O O Si O O O O O Si Si Si Si O O O O O O O O Si O O Si Si Si O O Si O Si O O Hf O Hf Hf Hf Hf O Hf O Hf Hf O O Hf O Hf O Hf O Hf O O Hf O O O Hf O Hf O O O O O O O O O O Hf O O O O O O O O O O O Hf Hf Hf O Hf O O Hf O O O O Hf O Hf O Hf O O O O O O O O Ca O O C C Ca O Ca O C O O C Ca O", "tags": "01010000100110100100010101110100001000111101111011010101101111101001001111221122122112121211222211111221222112212122211112221221111212111222212111111111111111111111", "positions_angstrom": [[2.121, 7.28, 5.007], [6.45, 8.579, 9.692], [10.264, 1.556, 7.742], [5.37, 4.323, 15.369], [2.691, 8.242, 7.496], [8.355, 8.876, 6.561], [4.831, 10.38, 5.89], [0.05, 10.174, 5.781], [7.011, 1.151, 13.166], [6.27, 8.581, 8.129], [0.687, 0.964, 6.518], [1.789, 8.989, 11.507], [1.449, 2.46, 9.691], [10.127, 7.461, 5.378], [1.264, 7.527, 11.138], [0.096, 8.623, 7.794], [5.405, 4.219, 6.157], [5.278, 5.906, 9.95], [1.073, 3.748, 7.347], [0.381, 2.865, 8.501], [3.674, 9.359, 5.312], [9.161, 3.537, 10.963], [3.021, 3.514, 5.484], [8.011, 8.269, 9.903], [0.8, 4.905, 5.023], [5.444, 4.666, 13.846], [6.715, 5.657, 13.501], [2.493, 10.085, 12.474], [0.868, 6.426, 5.59], [1.749, 1.058, 12.103], [1.425, 3.586, 5.771], [3.498, 0.993, 8.113], [4.831, 1.484, 5.416], [4.603, 10.494, 7.483], [5.38, 1.818, 11.026], [6.742, 6.724, 6.399], [9.913, 8.779, 6.331], [4.023, 2.496, 7.715], [3.512, 0.658, 9.672], [3.922, 5.288, 10.566], [9.1, 9.815, 11.727], [8.822, 4.912, 11.758], [6.857, 8.356, 6.643], [5.357, 7.496, 10.236], [2.017, 6.383, 12.057], [9.665, 3.599, 9.4], [6.545, 5.331, 10.798], [1.055, 6.288, 7.209], [3.08, 5.14, 11.929], [7.482, 5.827, 12.05], [1.317, 7.613, 8.099], [8.841, 8.332, 11.327], [0.813, 2.128, 5.368], [10.178, 7.41, 11.209], [2.126, 0.716, 7.261], [4.045, 10.241, 12.003], [2.52, 9.602, 13.971], [6.137, 9.443, 5.647], [7.891, 2.565, 11.279], [1.631, 7.206, 9.602], [4.731, 0.381, 10.713], [10.39, 2.774, 11.757], [4.036, 5.32, 13.244], [5.452, 5.758, 6.77], [6.495, 2.269, 12.076], [3.242, 7.932, 5.979], [4.287, 6.706, 6.163], [5.984, 10.0, 10.265], [4.372, 2.923, 6.172], [5.309, 5.519, 8.377], [1.457, 2.46, 11.332], [7.801, 7.385, 12.185], [10.082, -0.44, 14.633], [9.926, 0.192, 16.722], [3.356, 1.808, 21.581], [5.106, 3.222, 22.067], [7.908, 1.799, 18.641], [10.773, 0.134, 19.774], [5.105, 8.469, 22.08], [6.86, 4.334, 21.787], [6.744, 4.74, 19.417], [10.354, 1.804, 21.585], [1.605, 3.219, 22.067], [3.124, 5.116, 19.723], [1.604, 7.593, 16.436], [3.355, -0.918, 21.784], [10.409, 4.631, 19.352], [5.104, 7.095, 23.552], [4.898, 7.689, 17.678], [8.602, 1.846, 23.54], [1.54, 7.806, 18.311], [10.161, 3.42, 14.618], [10.356, 0.553, 23.169], [3.355, 7.056, 21.597], [5.102, 1.85, 23.538], [1.607, 8.467, 22.08], [2.954, 2.763, 15.943], [5.078, 8.878, 19.894], [8.613, 0.172, 19.75], [1.647, 2.52, 17.672], [6.56, 3.302, 18.035], [8.608, 3.22, 22.07], [1.605, 4.654, 23.598], [10.83, 4.037, 17.575], [5.106, -0.589, 23.597], [6.853, 1.809, 21.583], [6.853, 7.057, 21.597], [2.076, 1.034, 19.174], [8.569, 3.437, 19.838], [1.606, -0.59, 23.599], [1.608, 1.848, 23.538], [8.586, 5.903, 19.72], [3.356, 5.801, 23.176], [1.283, 6.065, 19.543], [8.611, 4.653, 23.601], [10.355, -0.924, 21.789], [6.858, -0.918, 21.787], [3.28, 4.01, 18.079], [10.683, -0.992, 18.116], [1.604, 9.026, 20.058], [8.174, 1.126, 16.826], [10.357, 4.332, 21.783], [10.354, 7.053, 21.596], [5.106, 4.655, 23.596], [6.951, -1.043, 19.39], [8.604, 8.467, 22.082], [6.856, 0.558, 23.168], [10.18, 1.604, 18.416], [3.909, 0.129, 19.141], [4.221, 1.348, 17.621], [9.857, 6.953, 18.322], [3.356, 0.558, 23.166], [4.997, 4.199, 20.105], [3.354, 4.334, 21.782], [6.637, 8.751, 17.593], [1.258, 5.098, 14.67], [4.613, 3.19, 16.888], [8.606, -0.592, 23.602], [10.357, 5.8, 23.176], [1.606, 7.095, 23.552], [6.858, 5.803, 23.178], [6.13, 0.714, 19.144], [8.601, 7.094, 23.554], [6.736, 9.817, 14.364], [5.796, 3.443, 12.865], [5.243, 0.991, 14.6], [2.354, 3.687, 11.894], [1.11, 1.117, 16.302], [4.826, 7.442, 15.751], [2.774, 7.34, 14.725], [9.539, 7.913, 14.095], [3.423, 9.287, 17.78], [0.468, 4.254, 14.67], [9.563, 8.856, 14.882], [3.196, 0.364, 15.745], [3.402, 6.771, 18.652], [9.431, 0.897, 13.012], [9.029, 8.799, 16.071], [9.026, 7.034, 19.25], [8.637, 8.135, 19.792], [6.099, 6.141, 18.281], [6.241, 0.426, 14.143], [7.058, 7.835, 15.323], [1.557, 3.579, 19.952]]}, "run_times": ["melt and quench of 2 cells with the learned potential PET-MAD, 64 runs (164 atoms): 2,156 to 4,932 s each on 4 vCPUs (AMD EPYC, Intel Xeon).", "r²SCAN relaxation, 125 runs (164 atoms): 141 to 1,114 s each on 16 vCPUs (AMD EPYC, Intel Xeon).", "HSE06 single point, 4 runs (164 atoms): 451 to 696 s each on 16 vCPUs (AMD EPYC)."]}